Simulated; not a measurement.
{"formula": "RbTl4Cl5", "space_group": "Immm", "property": "band gap", "method": {"name": "HSE06, without phonons or spin–orbit coupling, but for the values that name the coupling", "program": "dft", "known_error": "In our tests on ten halides of Tl or Pb, HSE06 without spin–orbit coupling missed the measured gap by 0.3 eV on average, either way."}, "notes": ["HSE06's band edges were sought on its k-mesh, at points where the ground state's bands lie at or near their edges, and where its own levels pointed to a narrower gap. So a place that symmetry doesn't fix is usually taken from those bands, and is only rough.", "The change that spin–orbit coupling makes to the gap is from HSE06 made self-consistent with it.", "In our tests on five halides of Tl or Pb, HSE06's gap with the coupling was 0.4 to 1.0 eV narrower than the measured one.", "Coordinates of k are in the reciprocal axes of the conventional cell."], "structure": {"cell": {"a": 4.528, "b": 6.393, "c": 22.6}, "sites": [["Rb", "2a", 0, 0, 0], ["Tl", "4i", 0, 0, 0.2016], ["Tl", "4i", 0, 0, 0.3995], ["Cl", "2d", 0.5, 0, 0.5], ["Cl", "4j", 0.5, 0, 0.1026], ["Cl", "4j", 0.5, 0, 0.3013]], "relaxed_in": "r²SCAN+rVV10", "starting_structure": "a calculated one from the Alexandria database"}, "values": {"band_gap_eV": 3.46, "gap_type": "indirect, but nearly direct", "valence_top_at": "zone-boundary point k = (0.5, 0.5, 0.5)", "conduction_bottom_at": "near k = (0, 0.5, 0)", "least_direct_gap_eV": 3.48, "least_direct_gap_at": "near k = (0, 0.5, 0)", "band_gap_with_spin_orbit_eV": 3.22, "least_direct_gap_with_spin_orbit_eV": 3.24}, "ground_state": {"method": "r²SCAN+rVV10", "program": "dft", "energy_above_hull_meV_per_atom": 32, "band_gap_eV": 2.93, "band_gap_with_spin_orbit_eV": 2.69, "magnetic_order": "none"}, "run_times": {"this_property": ["HSE06 single point with band energies, 2 runs (10 atoms): 11 s (25 k-points, bands at 4 k-points) and 11 s (15 k-points, bands at 2 k-points) on 16 vCPUs.", "HSE06+SOC single point with band energies (10 atoms, 15 k-points, bands at 2 k-points): 27 s on 16 vCPUs (AMD EPYC).", "Together these used 13 vCPU-minutes."]}}